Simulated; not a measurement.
{"formula": "LaY2Mg2", "space_group": "Cmcm", "property": "magnetic ground state among collinear orders", "method": {"name": "r²SCAN", "program": "dft", "known_error": "On metals with no moment on V to Ni or in an f shell in our tests, it told rightly whether a magnet has a net moment or is an antiferromagnet in 4 of 7, gave moments to 7 of 18 that have no magnetic order, and made weak magnets' moments several times too large. Its competing phases and elements may have used any of our builds. Put on one zero, their energies agreed within 0.13 meV per atom in nine of ten, but about one magnetic run in fifty ended in another state."}, "notes": ["The moments are spins alone, and a site's is that within a sphere whose radius is about 0.4 of its atom's shortest bond.", "A label such as Y1 counts that element's sites, in the structure's order."], "caution": "Some of these results are doubtful; see the notes after them.", "values": {"magnetic_order": "antiferromagnetic", "kind_of_order_is_decided_in_this_method": true, "net_moment_μB_per_formula_unit": 0.0, "site_moments_μB": {"La": [0.07, -0.07], "Y1": [0.16, -0.16], "Y2": [0.1, -0.1]}, "list_of_orders": [{"order": "the ground state's order (spins opposed in half of the Y1–Y1 pairs at 3.49 Å)", "energy_meV_per_magnetic_atom": -6.4}, {"order": "spins opposed in half of the Y1–Y1 pairs at 3.49 Å, half of the La–Y1 pairs at 3.72 Å and none of the La–La pairs at 3.82 Å", "energy_meV_per_magnetic_atom": -5.0}, {"order": "an opposed order", "energy_meV_per_magnetic_atom": -2.3}, {"order": "parallel spins", "energy_meV_per_magnetic_atom": 0}]}, "structure": {"cell": {"a": 3.803, "b": 28.354, "c": 5.616}, "sites": [["La", "4c", 0, 0.1505, 0.25], ["Y", "4c", 0, 0.7648, 0.25], ["Y", "4c", 0, 0.954, 0.25], ["Mg", "4c", 0, 0.3602, 0.25], ["Mg", "4c", 0, 0.5493, 0.25]], "relaxed_in": "r²SCAN", "starting_structure": "a calculated one from the Alexandria database"}, "ground_state": {"method": "r²SCAN", "program": "dft", "energy_above_hull_meV_per_atom": 23}, "notes_on_the_results": {"notes": ["By their coarse meshes of k-points, the list's energies can be several meV off.", "Spins are opposed in half of the Y1–Y1 pairs at 3.49 Å and in none at 3.80 Å. Each spin is spread over several atoms or lies between them. The spin density's absolute value adds up to 1.00 μB per formula unit, and the moments within atomic spheres, without their signs, to 0.34. The state that counts as parallel spins has a net moment of 0.63 μB per formula unit. DFT often gives a metal weak moments that the real one lacks, so this one's may not be real.", "This is the lowest state found from 12 collinear starts. The list's distances and energies, per Y, are from rougher runs with fewer k-points, on the structure relaxed from parallel spins. With the two compared states relaxed and with the full k-points, this state lies 6.4 meV per Y below parallel spins. The list leaves out the starts that lost their opposed spins, or that were compared only on other k-points, and some higher states."]}}